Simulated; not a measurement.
{"formula": "TlSmSe2", "space_group": "R-3m", "property": "Bader charges", "method": {"name": "r²SCAN+rVV10, with Bader's analysis of the density", "program": "our DFT code", "known_error": "In our tests on ten compounds of lanthanides with 4f in the core, our DFT code's charge on the lanthanide was 0.03 to 0.08 e higher than VASP's, and no other element's differed by more."}, "notes": ["A Bader charge is not an oxidation state: in a salt it's usually smaller, and in an alloy it also counts how the atoms share the space.", "Our own script averages the atoms' charges, and gives any maximum of the density on a bond between two like atoms of a non-metal or metalloid to those atoms.", "The values leave out spin–orbit coupling.", "The remaining notes are on the crystal's structure and ground state.", "Sm is calculated as trivalent, with its 4f electrons held in the core, so their moment and levels are left out. Its PAW file is pslibrary's, regenerated with an added f projector that was set by agreement with VASP.", "Sm's empty 4f level may really lie below the conduction band, and narrow the gap.", "The gap in r²SCAN+rVV10 is typically 20 to 30% too narrow, by our tests.", "The ground state's values with spin–orbit coupling are our DFT code's without it, plus the changes that VASP finds in r²SCAN, since our DFT code can't add it with our PAW files that hold 4f electrons in the core."], "structure": {"cell": {"a": 4.217, "c": 23.036}, "sites": [["Tl", "3a", 0, 0, 0], ["Sm", "3b", 0, 0, 0.5], ["Se", "6c", 0, 0, 0.2369]], "relaxed_in": "r²SCAN+rVV10", "starting_structure": "a calculated one from the Materials Project"}, "values": {"mean_charges_e": {"Tl": 0.57, "Sm": 1.86, "Se": -1.21}, "mean_basin_volumes_Å3": {"Tl": 30.9, "Sm": 18.7, "Se": 34.4}}, "ground_state": {"method": "r²SCAN+rVV10", "program": "our DFT code", "energy_above_hull_meV_per_atom": 0, "magnetic_order_without_4f_moments": "none"}, "run_times": {"this_property": ["Our DFT code, r²SCAN+rVV10 single point with Bader charges (4 atoms, 392 k-points): 13 s on 4 vCPUs (Intel Xeon)."]}}